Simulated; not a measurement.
{"formula": "LaMnRuC2", "space_group": "I-4m2", "property": "relaxed structure and formation energy", "method": {"name": "r²SCAN", "program": "dft", "known_error": "On magnetic metals in our tests, it missed measured formation enthalpies by 0.08 eV per atom and volumes by 2% on average. Its competing phases and elements may have used any of our builds. Put on one zero, their energies agreed within 0.13 meV per atom in nine of ten, but about one magnetic run in fifty ended in another state."}, "notes": ["The hull is built from a list of measured and predicted phases of these elements, in the same method. Most of those were relaxed by a learned potential and then loosely by DFT, which in a few left the potential's cell as it was.", "In our tests the cohesive energies of 22 transition metals missed by 0.4 eV per atom on average, and a compound carries its elements' errors in proportion.", "The states at the Fermi level are averaged over about 0.1 eV.", "Our list of phases has no other structure of this formula, so none was compared.", "r²SCAN can give a metal moments that are too large, or that the real one lacks, and can choose the wrong order."], "values": {"formation_energy_eV_per_atom": -0.118, "energy_above_hull_meV_per_atom": 150, "cohesive_energy_eV_per_atom": 5.85, "band_gap_eV": 0.0, "states_at_fermi_level_per_eV_per_atom": 0.44, "unenhanced_sommerfeld_coefficient_mJ_per_K2_per_mol_of_atoms": 1.05, "density_g_per_cm3": 7.59, "volume_Å3_per_atom": 13.95, "magnetic_order": "ferromagnetic", "kind_of_order_is_decided_in_this_method": true, "net_moment_μB_per_formula_unit": 2.36, "dimensions_of_bonding": 3, "is_polar": false, "nearest_neighbours_Å": {"Mn–C": 2.07, "Ru–C": 2.07, "La–C": 3.04}, "neighbours": {"La": "8 C at 3.04 Å, 4 Mn at 3.27 Å, 4 Ru at 3.27 Å and 4 La at 3.57 Å [LaC₈ cube]", "Mn": "4 C at 2.07 Å, 4 Ru at 2.52 Å and 4 La at 3.27 Å [MnC₄ tetrahedron, angles 105 to 119°]", "Ru": "4 C at 2.07 Å, 4 Mn at 2.52 Å and 4 La at 3.27 Å [RuC₄ tetrahedron, angles 105 to 119°]", "C": "2 Mn at 2.07 Å, 2 Ru at 2.07 Å and 4 La at 3.04 Å"}, "shortest_distances_of_other_pairs_Å": {"Mn–Mn": 3.57, "Ru–Ru": 3.57}, "lowest_mixture_of_other_formulas": [{"formula": "La11Ru12C18", "space_group": "I-43m", "share_of_atoms": 0.397, "formation_energy_eV_per_atom": -0.315, "structure_is_by_analogy": true}, {"formula": "Mn3Ru", "space_group": "P4/mmm", "share_of_atoms": 0.267, "formation_energy_eV_per_atom": -0.151, "structure_is_from": "our own calculations"}, {"formula": "La11Ru3C18", "space_group": "R-3", "share_of_atoms": 0.182, "formation_energy_eV_per_atom": -0.375, "structure_is_by_analogy": true}, {"formula": "LaC4", "space_group": "C2/m", "share_of_atoms": 0.154, "formation_energy_eV_per_atom": -0.221, "structure_is_from": "our own calculations"}], "energy_above_that_mixture_meV_per_atom": 150}, "structure": {"cell": {"a": 3.57, "c": 10.946}, "sites": [["La", "2a", 0, 0, 0], ["Mn", "2c", 0, 0.5, 0.25], ["Ru", "2d", 0, 0.5, 0.75], ["C", "4e", 0, 0, 0.3455]], "relaxed_in": "r²SCAN", "before_relaxation": {"source": "a guess, made by putting other elements into a known structure and scaling its cell", "space_group": "I-4m2", "cell": {"a": 3.711, "c": 9.573}, "sites": [["La", "2a", 0, 0, 0], ["Mn", "2c", 0, 0.5, 0.25], ["Ru", "2d", 0, 0.5, 0.75], ["C", "4e", 0, 0, 0.3687]]}}, "notes_on_the_results": {"notes": ["DFT reaches this structure both by itself and after a learned potential has taken the relaxation's first steps. No distortion of lower symmetry was looked for, except any that an order of spins or orbitals brings, so the crystal may be unstable against one.", "Through its 8 C, La shares faces with 4 La, edges with 4 La, 4 Mn and 4 Ru, and corners with 8 Mn and 8 Ru. Through its 4 C, Mn shares edges with 4 La and 4 Ru, and corners with 8 La and 4 Mn (Mn–C–Mn 119°). Through its 4 C, Ru shares edges with 4 La and 4 Mn, and corners with 8 La and 4 Ru (Ru–C–Ru 119°).", "The formation energy is relative to double hcp La, antiferromagnetic δ-Mn (lower in r²SCAN than its usual form), hcp Ru and graphite."]}, "run_times": {"relaxation_and_ground_state": ["The learned potential PET-OMat, first guess at the structure, which DFT may not use (5 atoms): 7 s on 4 vCPUs (AMD EPYC).", "r²SCAN single point, 18 runs: from 5 s (5 atoms, 147 k-points, spin-polarised) to 24 s (10 atoms, 200 k-points, spin-polarised, light settings) on 4 vCPUs, summing to 3.9 min.", "r²SCAN single point, 5 runs (spin-polarised): from 11 s (10 atoms, 288 k-points, light settings) to 20 s (20 atoms, 144 k-points, light settings) on 16 vCPUs (AMD EPYC), summing to 71 s.", "r²SCAN relaxation, 4 runs (5 atoms, spin-polarised): from 9 s (243 k-points, 3 steps) to 26 s (576 k-points, 8 steps) on 4 vCPUs (AMD EPYC), summing to 59 s.", "r²SCAN relaxation, 2 runs (10 atoms, spin-polarised): 17 s (600 k-points, 4 steps) and 21 s (288 k-points, 7 steps) on 16 vCPUs (AMD EPYC).", "r²SCAN single point with band energies (5 atoms, 1,200 k-points, bands at 283 k-points, spin-polarised): 10 s on 16 vCPUs (AMD EPYC).", "Together these used 52 vCPU-minutes."]}}